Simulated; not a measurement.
{"formula": "Sn(PF6)F", "space_group": "P1", "property": "point defect", "of": {"defect": "Ni on Sn's site", "site": ["Sn", "1a", 0, 0, 0]}, "method": {"name": "r²SCAN+rVV10 supercell at one k-point, searched from several starting structures in PBEsol, corrected for its size, and set against HSE06's band edges", "program": "VASP 6.6.1, with our DFT code for the band edges and the permittivity, and pydefect 0.10.1 for the correction", "known_error": "Twenty-nine levels of Ti to Cu, nearly all in tetrahedral semiconductors, were 0.2 eV from measured ones on average, but both in gaps of over 3.5 eV were 0.8 too high; formation energies were 0.5 eV off for Schottky and Frenkel pairs, nearly all in halides, and a like calculation of neutral oxygen vacancies was 0.8 eV off."}, "notes": ["Charges from +2 to −2 were calculated, in a supercell of 90 atoms whose images lie 10.4 Å apart. There, at one mean-value k-point, away from Γ, VASP relaxed 21 defect structures with PBEsol, and then, with r²SCAN+rVV10, the best at each charge that the defect held. A relaxation stops, often at its first step in the second functional, once it is predicted to gain under 4 meV more in the first or 8 meV in the second, and that gain is counted. One that runs out of steps may have up to 50 meV left. The size correction (after Kumagai and Oba) uses a static permittivity of 10.9 to 17.9 by axis. Of two sites it is on the one that is lowest at a charge of 0, by 0.48 eV in PBEsol. Its other charges were started only there, and on another site its levels may differ.", "An electron that might trap itself beside it wasn't sought. Only the nearest neighbours are listed, so longer bonds may be left out.", "The remaining notes are on the crystal's structure and ground state.", "The gap of a halide in r²SCAN+rVV10 is typically 25 to 35% too narrow, by our tests."], "caution": "Some of these results are doubtful; see the notes after them.", "structure": {"cell": {"a": 4.697, "b": 6.998, "c": 7.218, "alpha": 105.32, "beta": 103.42, "gamma": 90.5}, "sites": [["Sn", "1a", 0, 0, 0], ["Sn", "1a", 0.3491, 0.6933, 0.597], ["P", "1a", 0.5954, 0.5394, 0.0864], ["P", "1a", 0.887, 0.158, 0.5167], ["F", "1a", 0.0279, 0.9495, 0.4279], ["F", "1a", 0.0847, 0.1621, 0.7375], ["F", "1a", 0.1533, 0.2774, 0.4795], ["F", "1a", 0.3365, 0.4197, 0.1269], ["F", "1a", 0.3923, 0.5331, 0.8649], ["F", "1a", 0.4656, 0.7466, 0.1751], ["F", "1a", 0.5396, 0.9243, 0.868], ["F", "1a", 0.627, 0.0338, 0.5547], ["F", "1a", 0.6955, 0.1438, 0.2962], ["F", "1a", 0.7233, 0.3342, 0.9894], ["F", "1a", 0.7583, 0.3624, 0.6064], ["F", "1a", 0.8007, 0.5497, 0.301], ["F", "1a", 0.8573, 0.6612, 0.0399], ["F", "1a", 0.986, 0.7701, 0.7274]], "relaxed_in": "r²SCAN+rVV10", "starting_structure": "a guess, made by putting other elements into another crystal's structure, and relaxing or resizing it with learned potentials"}, "values": {"stable_charges": null, "transition_levels": null, "formation_energy_with_fermi_level_at_valence_band_top_eV": null, "formation_energy_with_fermi_level_in_mid_gap_eV": null}, "ground_state": {"method": "r²SCAN+rVV10", "program": "our DFT code", "energy_above_hull_meV_per_atom": 0, "magnetic_order": "none"}, "notes_on_the_results": {"notes": ["The band edges are HSE06's, by our DFT code, 6.2 eV apart. Aligned by the mean electrostatic potential, HSE06's valence-band top lies 0.47 eV below r²SCAN+rVV10's, and its conduction-band bottom 0.40 eV above r²SCAN+rVV10's, whose gap is 5.38 eV with the supercell's settings. These values leave out spin–orbit coupling, which narrows the ground state's gap by 0.05 eV. Unless it is said below, a deep level stays put while those edges move, so its depth changes by that edge's shift.", "The defect's levels aren't settled, since at a charge of −2 a run didn't finish or didn't settle, and at a charge of +2 the whole cell rearranged. Started from the same rearrangement, the perfect supercell gains nothing that matters in PBEsol, so the rearrangement is the defect's own, and reaches too far for this cell.", "The study goes on without counting those runs of the defect, so none of the numbers below is settled. That leaves no calculated state at a charge of +2, though one there may be stable. It may lie far lower, so any formation energy below may be far too high, and any charge beyond those that were calculated is a guess. As the Fermi level rises through the gap, the defect's charge goes from +1 to 0, then −1, then −2. (+1/0) lies 0.75 eV above the valence-band top and 5.50 eV below the conduction-band bottom. (0/−1) lies 3.91 eV above the valence-band top and 2.33 eV below the conduction-band bottom. (−1/−2) lies 5.01 eV above the valence-band top and 1.24 eV below the conduction-band bottom.", "At a charge of 0, with two unpaired electrons and 90% of the atoms' spin on one Ni, it has 5 F at 1.90 to 2.07 Å, where Sn had 4 F at 2.15 to 2.56 Å (of which 1 F is now 3.32 Å away), and lies 1.3 Å off the site. At a charge of −1, with one unpaired electron and 86% of the atoms' spin on one Ni, it has 4 F at 1.85 to 2.21 Å, where Sn had 4 F at 2.15 to 2.56 Å (of which 1 F is now 2.98 Å away), and lies 1.6 Å off the site, and one F atom has moved 0.7 Å off its site. At a charge of +1, with one unpaired electron and 66% of the atoms' spin on one Ni, it has 5 F at 1.91 to 2.08 Å, where Sn had 4 F at 2.15 to 2.56 Å (of which 1 F is now 3.30 Å away), and lies 1.3 Å off the site. At a charge of −2, it has 3 F at 1.82 to 2.51 Å, where Sn had 4 F at 2.15 to 2.56 Å (of which 1 F is now 2.99 Å away), and lies 1.7 Å off the site, and one F atom has moved 0.9 Å off its site.", "Formation energy, not settled: 1.31 eV with the Fermi level in mid-gap (0.57 eV at the valence-band top and −2.26 eV at the conduction-band bottom), under the conditions of growth that favour the defect most, with chemical potentials, counted from the elements at 0 K, of −0.65 eV for Ni and −1.52 eV for Sn, in equilibrium with solid PF₅ from the Materials Project and solid NiF₂ from the Materials Project. Where the energy is below zero, the defect would form until it had moved the Fermi level.", "At a charge of −1 the defect can capture a hole from the valence-band top, which frees 3.91 eV. Its luminescence isn't settled, since its levels aren't, so these numbers are only for information. The atoms then move, by 12.0 amu^½ Å in mass-weighted distance, and give 2.50 eV to phonons, so the emission peaks at 1.41 eV. Of that relaxation, 0.52 eV is the correction for the cell's size, mostly for the ions' polarisation beyond it. The motion and its forces are only those within the cell. By the forces that set off that motion, the phonons' mean energy is 31 meV, and so the Huang–Rhys factor is 81. That makes the band 0.65 eV wide at half its height in the cold, and 0.89 eV at 300 K. The two states' parabolas cross 0.20 eV up, which is the classical barrier to capture without light. Any error in HSE06's gap passes into these energies.", "At a charge of +2, 0 and −2 at least one starting structure didn't settle, or rearranged the whole cell, and is left out. Where Ni has a partly filled d or f shell, its levels are less sure, since r²SCAN misplaces such a shell. The spin isn't settled, since with three unpaired electrons the charge of +1 lies only about 0.04 eV higher than with one.", "These further numbers aren't settled. A state at a charge of +2 isn't counted, since the whole cell rearranged. If it is counted, then by r²SCAN+rVV10's own states, at +2, +1, 0, −1 and −2, (+2/+1) lies 0.13 eV above the valence-band top."]}, "run_times": {"this_property": ["Our DFT code, r²SCAN single point (18 atoms, 45 k-points): 16 s on 4 vCPUs (AMD EPYC).", "Our DFT code, r²SCAN single point (18 atoms, 200 k-points): 14 s on 16 vCPUs (AMD EPYC).", "Our DFT code, r²SCAN single point with band energies, 3 runs (18 atoms, 45 k-points): from 6 s (bands at 30 k-points) to 20 s (bands at 170 k-points) on 16 vCPUs, summing to 37 s.", "Our DFT code, HSE06 single point with band energies (18 atoms, 36 k-points, bands at 2 k-points): 2.1 min on 16 vCPUs (Intel Xeon).", "Our DFT code, r²SCAN single point with band energies (18 atoms, 96 k-points, bands at 4 k-points): 6 s on 16 vCPUs (AMD EPYC).", "Our DFT code, r²SCAN DFPT Γ-point phonons, permittivity and Born charges with their ground state (18 atoms, 45 k-points, further k-points of its own for the field's response): 96 s on 16 vCPUs (Intel Xeon).", "pydefect, finite-size charge corrections, 16 runs: 2 to 4 s each on 4 vCPUs, summing to 41 s.", "Its runs, timed or not, include those on the perfect crystal, and any on an element, but not those behind its hull of competing phases."]}}